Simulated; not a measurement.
{"formula": "GdC2", "space_group": "I4/mmm", "property": "relaxed structure and ground state", "method": {"name": "r²SCAN", "program": "ABINIT 10.8.3", "in_general": "The crystal is relaxed with density functional theory in ABINIT, a plane-wave PAW code, using r²SCAN, a meta-GGA functional, with spin. DFT starts from a learned potential's guess (PET-MAD or PET-OMat) where that lies near the starting structure, and from the starting structure too where the guess goes far. A few collinear magnetic orders are tried wherever a moment survives, and the relaxation keeps the starting symmetry unless such an order lowers it. All this is at 0 K, for perfectly ordered crystals, without zero-point energy, spin–orbit coupling, a Hubbard U or long-range dispersion forces. ABINIT's PAW files are the JTH set, which was made with PBE."}, "structure": {"cell": {"a": 3.739, "c": 6.275}, "sites": [["Gd", "2a", 0, 0, 0], ["C", "4e", 0, 0, 0.397]], "relaxed_in": "r²SCAN", "starting_structure": "a calculated one from the Materials Project", "before_relaxation": {"space_group": "I4/mmm", "cell": {"a": 3.723, "c": 6.265}, "sites": [["Gd", "2a", 0, 0, 0], ["C", "4e", 0, 0, 0.3968]]}}, "values": {"volume_Å3_per_atom": 14.62, "density_g_per_cm3": 6.86, "formation_energy_eV_per_atom": -0.27, "band_gap_eV": 0.0, "magnetic_order": "antiferromagnetic", "net_spin_moment_μB_per_formula_unit": 0.0, "largest_atomic_spin_moment_μB": 6.9}, "notes_on_the_results": {"notes": ["Relaxed GdC₂: space group I4/mmm, 3 atoms in the primitive cell, 14.62 Å³ per atom, 6.86 g/cm³", "Neighbours: Gd has 10 C (2 at 2.49 and 8 at 2.72 Å) and 4 Gd at 3.74 Å. C has 1 C at 1.29 Å and 5 Gd (1 at 2.49 and 4 at 2.72 Å).", "Formation energy: −0.270 eV per atom, from ferromagnetic hcp Gd (space group P6_3/mmc) and graphite (space group P6_3/mmc).", "Magnetism: antiferromagnetic, with no net moment. Spins are opposed in half of the Gd–Gd pairs at 3.74 Å and in half at 4.10 Å. The spins form alternating (101) layers, 3.2 Å apart. The moments within atomic spheres, whose radii are about 0.4 of each atom's shortest bond and so grow with it, are Gd ±6.90 μB.", "This is the lowest state found from seven collinear starts. On the structure relaxed from parallel spins, rougher runs with fewer k-points give the states these energies in meV per Gd, by the share of Gd–Gd pairs that are opposed: this order (half at 3.74 Å, half at 4.11 Å and all at 6.28 Å), −13.0; parallel, 0; none at 3.74 Å, all at 4.11 Å and none at 6.28 Å, +60; all at 3.74 Å, half at 4.11 Å and none at 6.28 Å, +73. With each relaxed and with the full k-points, this state lies 16.1 meV per Gd below parallel spins. The list leaves out further states, from +76 up.", "This order strains the crystal by up to 0.4%, which is averaged out in the structure above.", "Band gap (r²SCAN): none, so it is a metal. The density of states at the Fermi level, averaged over about 0.1 eV, is 0.29 per eV per atom."]}, "run_times": {"this_calculation": ["ABINIT, r²SCAN single point, 10 runs (spin-polarised): from 61 s (3 atoms, 5×5×5 k-mesh, light settings) to 36 min (6 atoms, 1,200 k-points) on 16 vCPUs, summing to 82 min.", "The learned potential PET-OMat, finite-difference Hessian to precondition DFT's relaxation, 4 runs: from 8 s to 15 s (both of those: 3 atoms) on 4 vCPUs, summing to 43 s.", "ABINIT, r²SCAN relaxation, 4 runs (spin-polarised): from 3.8 min (3 atoms, 432 k-points, 3 steps) to 48 min (6 atoms, 1,200 k-points, 2 steps) on 16 vCPUs (AMD EPYC), summing to 77 min.", "ABINIT, r²SCAN single point with band energies (6 atoms, 1,200 k-points, bands at 339 k-points, spin-polarised): 32 min on 16 vCPUs (AMD EPYC).", "Together these used 51 vCPU-hours."]}}